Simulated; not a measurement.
{"formula": "BaRu4Sb12", "space_group": "Im-3", "property": "optical response and colour of a metal", "method": {"name": "r²SCAN", "program": "dft", "known_error": "In our tests on 21 metals, its reflectance near 633 nm missed the measured one by 4 percentage points in the median, but by 19 to 28 in copper, TiN and AuAl₂, and in an earlier test by 38 in VN."}, "notes": ["The spectrum is that of independent particles, without local fields or spin–orbit coupling. The free electrons' damping isn't calculated, but taken as 0.1 eV. The transitions between bands are smeared by 0.1 eV, and their lifetimes, which would smooth peaks and dips, are left out.", "A reflectance is a flat surface's at normal incidence, and the colour is that of its mirror reflection in daylight. They and ε are means over polarisations. The film is free-standing and has that mean ε, and the sunlight is AM1.5G. The sphere is far smaller than the wavelength, and a value for a range is a mean over photon energy.", "The lowest plasmon is taken as the first energy at which ε₁ rises through zero with an ε₂ under 2, or under 5 if that zero is sharp. The strongest peak of energy loss can lie far higher. Over 8 eV ε₁ often grazes zero, so the plasmon can be many eV wide, and another zero could have counted. Its energy hasn't been tested against measurement."], "structure": {"cell": {"a": 9.378}, "sites": [["Ba", "2a", 0, 0, 0], ["Ru", "8c", 0.25, 0.25, 0.25], ["Sb", "24g", 0, 0.1596, 0.3444]], "relaxed_in": "r²SCAN", "starting_structure": "a calculated one from the Materials Project"}, "values": {"unscreened_plasma_energy_of_free_electrons_eV": 1.68, "lowest_plasmon_eV": 15.05, "interband_onset_eV": null, "reflectance_percent": {"450 nm": 55, "550 nm": 51, "633 nm": 48, "650 nm": 48}, "permittivity_at_633_nm": {"ε1": 25, "ε2": 14}, "interband_ε2": {"0.5 eV": 32, "0.75 eV": 13, "1 eV": 10, "1.25 eV": 7.0, "1.5 eV": 4.1, "2 eV": 15, "3 eV": 25, "5 eV": 9.6}, "colour_CIELAB": {"L*": 77, "a*": -1, "b*": -3, "C*": 3}, "sunlight_absorbed_by_an_opaque_piece_percent": 54, "daylight_through_a_10_nm_film_percent": 17, "absorption_of_a_small_sphere_in_water_um2_per_um3": {"400 to 700 nm": 6.4, "700 to 1350 nm": 2.7}, "mean_interband_ε2_from_800_to_2500_nm": 11}, "ground_state": {"method": "r²SCAN", "program": "dft", "energy_above_hull_meV_per_atom": 0, "magnetic_order": "none"}, "notes_on_the_results": {"notes": ["The mean ε₁ first rises through zero at 0.14 eV, but with an ε₂ of 152 that is too damped to count as a plasmon. The lowest zero that is sharp, or has little loss, is the plasmon at 15.05 eV.", "Up to 8 eV, the mean ε₂ of the transitions between bands has a local peak of 28 at 2.7 eV. It is already over 1 at 0.3 eV, the lowest energy that is looked at, so no onset is given. A clear window, in which it stays under 1 just above the plasmon, is looked for only where the plasmon lies under 5 eV.", "Between 0.5 and 5 eV, a small sphere of it in water absorbs with its most prominent peak at 0.76 eV, where its cross-section for each volume is 5.3 μm² per μm³ and ε is 2.0 + 13i. By 5 eV that cross-section has risen further, to 54. The sphere's plasmon needs ε₁ near −3.5 and a small ε₂.", "The remaining notes are on the crystal's structure and ground state.", "The ground state's Fermi level lies about 1.1 eV below a gap of about 0.5 eV, with 2 holes between them for every 17 atoms."]}, "run_times": {"this_property": ["r²SCAN single point with independent-particle optics (17 atoms, 6×6×6 k-mesh, 140 empty bands): 22 min on 4 vCPUs (AMD EPYC)."]}}